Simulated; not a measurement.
{"formula": "MoPt", "space_group": "Pmma", "property": "surface energy and work function", "of": {"face": "(1 0 0)", "termination": "MoPt, with MoPt at 2.24 Å beneath it as cut"}, "method": {"name": "r²SCAN on a slab", "program": "dft", "known_error": "In our r²SCAN tests, work functions were 0.2 eV too low on average and up to 0.7 (37 faces of 16 crystals), and five elements' mean surface energies within 21% of measurement; compounds' are untested."}, "notes": ["The surface stress is rough: in our test on one face of a metal, it went from 0.8 to 1.9 N/m with the mesh and the thickness.", "The cut breaks 29.6 Mo–Pt (2.76 Å), 7.4 Mo–Mo (2.76 Å) and 7.4 Pt–Pt (2.76 Å) bonds per nm², for the two new faces together.", "The slab is bare and stoichiometric. A learned potential (PET-OMat) chose its cut and starting positions, from which r²SCAN relaxed it. A reconstruction may have been missed, and no other thickness was tried.", "The values leave out spin–orbit coupling."], "values": {"surface_energy_J_per_m2": 2.5, "work_function_eV": 5.1, "tensile_surface_stress_averaged_over_directions_N_per_m": 3.8, "outer_atoms_move_out_from_slab_middle_A": {"Mo": -0.08, "Pt": -0.02}}, "structure": {"cell": {"a": 4.476, "b": 2.729, "c": 4.952}, "sites": [["Mo", "2e", 0.25, 0, 0.1623], ["Pt", "2f", 0.25, 0.5, 0.6632]], "relaxed_in": "r²SCAN", "starting_structure": "a calculated one from the Materials Project", "slab": {"atoms": 16, "thickness_A": 17.9, "surface_cell": {"a": 2.73, "b": 4.95, "gamma": 90.0}}}, "ground_state": {"method": "r²SCAN", "program": "dft", "energy_above_hull_meV_per_atom": 0, "magnetic_order": "none"}, "run_times": {"this_property": ["The learned potential PET-OMat, first guess at the structure, which DFT may not use (4 atoms): 8 s on 4 vCPUs (AMD EPYC).", "The learned potential PET-OMat, screening and relaxations of candidate slabs, 3 runs (at most 112 atoms): from 23 s (1 face) to 88 s (13 faces) on 16 vCPUs (AMD EPYC), summing to 2.2 min.", "r²SCAN relaxation in a fixed cell, 3 runs (cell with vacuum): from 27 s (12 atoms, 126 k-points, 3 steps) to 70 s (16 atoms, 112 k-points, 5 steps) on 16 vCPUs (AMD EPYC), summing to 2.8 min.", "r²SCAN single point, 3 runs (cell with vacuum): from 16 s (12 atoms, 260 k-points) to 33 s (20 atoms, 180 k-points) on 16 vCPUs (AMD EPYC), summing to 70 s.", "r²SCAN single point, 3 runs (4 atoms): from 10 s (3,300 k-points) to 19 s (3,600 k-points) on 4 vCPUs (AMD EPYC), summing to 40 s.", "Together these used 1.7 vCPU-hours.", "These runs were for 3 cuts of its faces together."]}}